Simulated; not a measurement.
{"what": "The least recoil energy that knocks SiHBr off a surface, as in sputtering and in the ion step of plasma atomic layer etching", "surface": "bare Si(100), with buckled dimers (p(2×2)), then modified (added HBr: 6 in the cell, or 5.1 per nm²)", "kick": "It's given to the group SiHBr, led by its Si, along the outward normal. All its atoms get the same velocity, whereas a real collision usually hits one. Of a recoil of the Si alone, only 26% would be the motion of the group as a whole, so its threshold could be quite different.", "series": "Other records change the material, its ending, the modifier, its coverage, the kicked atoms or the angle.", "method": "Born–Oppenheimer molecular dynamics in plane-wave PAW DFT, with r²SCAN in VASP, a cutoff of 400 eV and no dipole correction. It has a shifted 2×2 mesh, Gaussian smearing of 0.08 eV, whose free energy it follows, and the PAW files Br, H and Si.", "search": "The kicked atoms are given one common velocity, and the rest start still, at 0 K. Velocity Verlet moves them on VASP's forces, with no thermostat and a time step that keeps each move under about 0.1 Å. As bonds stretch, the electrons are solved again from spin-polarised starts, and a lower state is taken. A trial near the threshold then goes back to about where that state became the lower. The energy that it still gains is added to the outward motion of the kicked atoms and their ligands. A trial ends once the leading atom has turned back, or has come clear, with whatever it carries, by 2.5 Å more than the covalent radii's sum and at least 4 Å, or by 0.8 Å less once it's over the whole slab and pulled by under 0.2 eV/Å. One that does neither in 1.6 ps or 700 steps, or that nears the slab's next image, counts as not leaving. One that is clear counts as leaving if it has energy to spare. That is its kinetic energy along the normal, less the binding that remains and the numerical drift of the total energy, of which a hot molecule, or one with atoms that weren't kicked, is charged only its rise's share. The binding comes from the slab and the fragment calculated apart, each neutral and as it stands. Kicks are tried until one that takes it off and one that doesn't lie within 6%. That assumes that a stronger kick never does less, which can fail where the atom runs into others or can take them with it. Where that seemed likely, a weaker kick was tried too.", "limits": "This is one site and one direction, and counts only the first flight. What leaves is taken to be neutral, and the electrons stay in their lowest state that was found. Their total spin is free to change, which a real flight may be too quick for, and would then cost more. There are no vibrations, which would spread the threshold, and no spin–orbit coupling, which would lower it for a heavy open-shell atom. It isn't the ion energy at which sputtering begins, since an ion passes on only part of its energy, and that has to be turned outwards.", "check_against_measurements": "Three thresholds in r²SCAN were checked against electron-beam damage. A threshold's largest part is the energy to free an atom, which was checked by 24 elements' cohesive energies, without zero-point or spin–orbit terms. In r²SCAN those are a mean of 0.36 eV (6%) off, and the differences between elements 0.51 eV (25%), of which 94% have the right sign. The three thresholds meet the marks that were set beforehand, but those differences miss theirs, of 20%, so a comparison between elemental solids is rough. Si's own cohesive energy is 4.67 eV, 0.2% over its sublimation enthalpy at 298 K (CODATA, 1989). Its bonds to other elements weren't checked.", "slab": "Br₆H₂₂Si₅₆, over 118 Å². The slab was cut from the bulk crystal, with 7 atomic layers and an H-capped back. The lowest 2 layers and their H are held. Of the surface before its modification: The p(2×2) buckling stands in for the real face's closely related c(4×2). The modified layer is the lowest, in r²SCAN+rVV10 in our DFT code, of those that learned potentials proposed after 12,170 trial structures. A plasma leaves a layer that is less ordered, and often thicker. Its lattice is r²SCAN+rVV10's, from our DFT code. Its free atoms were relaxed in r²SCAN in VASP, to a largest force of 0.02 eV/Å.", "threshold_in_r²SCAN": {"eV": 10.1, "between_eV": [9.816, 10.37], "found": "as the middle of those two kicks, to within 2.7%", "the_Si_leaves_just_above_it_as": "SiHBr", "ratio_to_the_frozen_removal_energy": 2.36}, "doubts": ["Some of these results are doubtful; see the notes after them."], "the_kicked_atoms": {"about": "In r²SCAN, before the kick. Bonds are judged by distance, up to 1.25 times the covalent radii's sum, but none is counted between a compound's cations, and only one for an H on a non-metal. Bader's charges scatter by about 0.1 e between like atoms, and divide a bond between the host's own atoms unreliably.", "kicked_mass_Da": 109.0, "depth_of_the_Si_under_the_highest_atom_Å": 2.12, "bonds_to_the_rest_Å": {"Si–Si": [2.34, 2.35]}, "bonds_within_the_group_Å": {"Si–H": [1.49], "Si–Br": [2.23]}, "Bader_charges_e": {"the_kicked_Si": 1.24, "the_whole_group": -0.03, "mean_of_the_atoms_that_hold_it": {"Si": -0.02}}, "the_slab's_gap_on_these_k_points_eV": 1.68}, "frozen_removal_energy": {"about": "The energy to take the kicked atoms far away with every atom frozen, theirs and the slab's, as single points on the r²SCAN structure. The slab and the free atoms are each neutral, and each the lowest that a few starting spins led to. The other methods start from r²SCAN's electronic states, and only rVV10 has long-range dispersion. Nothing relaxes, so it's more than a desorption energy.", "eV": {"r²SCAN": 4.27, "r²SCAN+rVV10": 4.6, "PBEsol": 4.26, "RPBE": 3.37, "HSE06": 4.19}, "the_methods": "agree that it costs energy", "spread_eV": 1.23, "spread_%_of_r²SCAN's": 28.9, "moments_in_r²SCAN_μB": {"free SiHBr": 0, "the slab that is left": 0.0}}, "trials_in_r²SCAN": [{"kick_eV": 6.282, "outcome": "the Si turned back", "kicked_atoms_that_tore_off_the_Si": ["Br"], "after_fs": 126, "steps_calculated": 62, "highest_rise_of_the_group's_centre_Å": 2.26, "gained_by_changes_of_spin_state_eV": 0.03, "drift_of_the_total_energy_%_of_the_kick": 0.6}, {"kick_eV": 7.853, "outcome": "the Si turned back", "kicked_atoms_that_tore_off_the_Si": ["Br"], "after_fs": 113, "steps_calculated": 54, "highest_rise_of_the_group's_centre_Å": 2.57, "gained_by_changes_of_spin_state_eV": 0.03, "drift_of_the_total_energy_%_of_the_kick": 0.6}, {"kick_eV": 9.816, "outcome": "the Si turned back", "kicked_atoms_that_tore_off_the_Si": ["Br"], "others_that_flew_clear_and_were_taken_out": ["Br, with 2.06 eV along the normal"], "after_fs": 128, "steps_calculated": 69, "highest_rise_of_the_group's_centre_Å": 3.26, "gained_by_changes_of_spin_state_eV": 0.03, "drift_of_the_total_energy_%_of_the_kick": 0.6}, {"kick_eV": 10.37, "outcome": "SiHBr leaves", "after_fs": 171, "steps_calculated": 94, "highest_rise_of_the_group's_centre_Å": 4.48, "kinetic_energy_along_the_normal_eV": 2.03, "binding_that_remains_eV": 0.1, "spare_eV": 1.88, "gained_by_changes_of_spin_state_eV": 0.04, "drift_of_the_total_energy_%_of_the_kick": 0.9}, {"kick_eV": 10.95, "outcome": "SiHBr leaves", "after_fs": 136, "steps_calculated": 75, "highest_rise_of_the_group's_centre_Å": 4.08, "kinetic_energy_along_the_normal_eV": 3.13, "binding_that_remains_eV": 0.1, "spare_eV": 2.97, "gained_by_changes_of_spin_state_eV": 0.01, "drift_of_the_total_energy_%_of_the_kick": 0.9}, {"kick_eV": 12.22, "outcome": "SiHBr leaves", "after_fs": 115, "steps_calculated": 69, "highest_rise_of_the_group's_centre_Å": 4.01, "kinetic_energy_along_the_normal_eV": 4.98, "binding_that_remains_eV": 0.08, "spare_eV": 4.85, "gained_by_changes_of_spin_state_eV": 0.03, "drift_of_the_total_energy_%_of_the_kick": 0.6}, {"kick_eV": 15.21, "outcome": "SiHBr leaves", "after_fs": 100, "steps_calculated": 65, "highest_rise_of_the_group's_centre_Å": 4.26, "kinetic_energy_along_the_normal_eV": 8.78, "binding_that_remains_eV": 0.04, "spare_eV": 8.76, "gained_by_changes_of_spin_state_eV": 0.06, "drift_of_the_total_energy_%_of_the_kick": -0.2}], "the_slowest_flight_that_left": {"about": "In r²SCAN, after the kick of 10.37 eV. The rise, the kinetic energy and the pull are along the normal, for the centre of mass of the kicked atoms with any ligands that hung on them, less any that have broken away. Their moment is that within the PAW spheres, which hold only part of it.", "columns": ["fs", "rise_Å", "kinetic_energy_eV", "the_cell's_potential_energy_eV", "pull_back_eV_per_Å", "moment_μB"], "rows": [[13.53, 0.57, 9.37, 0.91, 3.01, 0.0], [26.5, 1.07, 7.65, 2.2, 3.61, 0.0], [39.7, 1.53, 6.01, 3.44, 3.52, 0.0], [57.3, 2.06, 4.27, 5.03, 2.87, 0.0], [74.9, 2.51, 3.33, 6.05, 1.95, 0.41], [96.9, 3.02, 2.64, 7.11, 0.96, 0.22], [121.1, 3.52, 2.27, 7.61, 0.52, 0.09], [147.5, 4.03, 2.08, 6.96, 0.2, 0.0]], "hardest_pull_eV_per_Å": 3.62, "at_a_rise_of_Å": 1.23, "as_SiHBr_comes_clear": {"angle_from_the_normal_deg": 6, "kinetic_energy_of_its_sideways_motion_eV": 0.02, "kinetic_energy_of_its_rotation_and_vibration_eV": 1.29, "kinetic_energy_of_the_slab_eV": 1.29, "largest_move_of_an_atom_of_the_slab_Å": 0.43}}, "tests_of_the_method": {"The frozen removal energy in r²SCAN on a Γ-centred 3×3 mesh": {"eV": 4.27, "difference_eV": 0.0, "difference_%": -0.1}}, "structure": {"about": "In Å, with atoms counted from 0.", "cell": [[10.872, 0.0, 0.0], [0.0, 10.872, 0.0], [0.0, 0.0, 25.1]], "symbols": ["Si", "Si", "Si", "Si", "Si", "Si", "Si", "Si", "Si", "Si", "Si", "Si", "Si", "Si", "Si", "Si", "H", "H", "H", "H", "H", "H", "H", "H", "H", "H", "H", "H", "H", "H", "H", "H", "Si", "Si", "Si", "Si", "Si", "Si", "Si", "Si", "Si", "Si", "Si", "Si", "Si", "Si", "Si", "Si", "Si", "Si", "Si", "Si", "Si", "Si", "Si", "Si", "Si", "Si", "Si", "Si", "Si", "Si", "Si", "Si", "Si", "Si", "Si", "Si", "Si", "Si", "Si", "Si", "H", "Br", "H", "Br", "H", "Br", "H", "Br", "H", "H", "Br", "Br"], "positions": [[5.436, 5.436, 2.928], [8.154, 8.154, 2.928], [5.436, 0.0, 2.928], [8.154, 2.718, 2.928], [0.0, 5.436, 2.928], [2.718, 8.154, 2.928], [0.0, 0.0, 2.928], [2.718, 2.718, 2.928], [9.513, 6.795, 4.287], [1.359, 9.513, 4.287], [9.513, 1.359, 4.287], [1.359, 4.077, 4.287], [4.077, 6.795, 4.287], [6.795, 9.513, 4.287], [4.077, 1.359, 4.287], [6.795, 4.077, 4.287], [4.622, 4.638, 2.007], [6.25, 6.233, 2.007], [7.356, 7.339, 2.007], [8.951, 8.968, 2.007], [4.644, 10.056, 2.0], [6.227, 0.815, 2.0], [7.338, 1.927, 2.0], [8.969, 3.509, 2.0], [0.791, 6.251, 2.0], [10.08, 4.62, 2.0], [3.533, 8.945, 2.0], [1.903, 7.362, 2.0], [0.814, 0.798, 2.007], [10.057, 10.074, 2.007], [1.92, 1.904, 2.007], [3.515, 3.532, 2.007], [8.167, 5.431, 5.644], [0.02, 8.145, 5.646], [8.15, 0.016, 5.644], [10.851, 2.727, 5.646], [2.704, 5.441, 5.644], [5.435, 8.164, 5.641], [2.721, 10.856, 5.644], [5.436, 2.709, 5.641], [1.362, 6.79, 7.045], [4.082, 9.507, 7.026], [1.33, 1.336, 6.962], [4.053, 4.061, 6.97], [6.818, 6.812, 6.97], [9.541, 9.537, 6.962], [6.789, 1.365, 7.026], [9.509, 4.082, 7.045], [0.0, 5.436, 8.429], [2.745, 8.138, 8.41], [0.0, 0.001, 8.363], [2.676, 2.678, 8.299], [5.435, 5.437, 8.269], [8.195, 8.195, 8.299], [5.435, 10.872, 8.394], [8.125, 2.734, 8.41], [4.136, 6.733, 9.739], [6.827, 9.484, 9.698], [4.043, 1.389, 9.699], [6.734, 4.139, 9.739], [9.462, 6.84, 9.743], [1.379, 9.538, 9.719], [9.491, 1.335, 9.719], [1.409, 4.033, 9.743], [3.231, 4.922, 10.951], [5.943, 7.676, 10.928], [2.779, -0.027, 11.064], [4.928, 3.196, 10.928], [7.639, 5.951, 10.951], [11.147, 7.908, 10.991], [8.092, 10.899, 11.064], [-0.276, 2.964, 10.991], [12.156, 6.824, 11.094], [0.077, 2.393, 13.115], [7.163, 11.802, 11.787], [5.565, 8.255, 13.055], [3.708, -0.931, 11.786], [2.755, 5.405, 13.077], [1.983, 0.748, 12.044], [8.117, 5.468, 13.077], [8.888, 10.124, 12.043], [-1.284, 4.049, 11.094], [10.793, 8.479, 13.115], [5.307, 13.489, 13.054]], "held_atoms": [0, 1, 2, 3, 4, 5, 6, 7, 8, 9, 10, 11, 12, 13, 14, 15, 16, 17, 18, 19, 20, 21, 22, 23, 24, 25, 26, 27, 28, 29, 30, 31], "kicked_atoms": [69, 72, 82], "direction_of_the_kick": [0, 0, 1], "moves_of_over_0.2_Å_by_the_end_of_the_trial_at_10.37_eV": {"Si 60": [0.23, 0.22, 0.0], "Si 61": [-0.17, -0.15, 0.08], "Si 66": [-0.13, -0.15, 0.2], "Si 68": [0.21, 0.15, 0.16], "Si 69": [-0.61, 1.0, 3.9], "Si 70": [0.02, -0.06, 0.2], "H 72": [-2.93, 1.31, 3.64], "H 74": [0.11, -0.16, 0.38], "H 76": [-0.1, -0.14, 0.17], "Br 77": [0.15, -0.11, 0.13], "H 78": [-0.06, -0.12, 0.22], "Br 79": [-0.11, -0.05, 0.16], "Br 82": [-0.05, -0.08, 4.7]}}, "notes_on_the_results": {"doubts": ["A kick of 6.282 eV already tears Br off the Si, which stays. So the kick that the Si needs doesn't show how strongly it's held."]}, "run_times": ["r²SCAN relaxation in VASP (84 atoms): 275 s on 32 vCPUs (AMD EPYC).", "single point in VASP (r²SCAN), 8 runs (81 to 84 atoms): 67 to 1,957 s each on 32 vCPUs (AMD EPYC, Intel Xeon).", "single points of a free atom or molecule in VASP, in several spin states (r²SCAN), 5 runs (3 atoms): 43 to 54 s each on 16 vCPUs (AMD EPYC).", "a leg of a r²SCAN trajectory in VASP, 15 runs (84 atoms): 331 to 5,383 s each on 32 vCPUs (AMD EPYC, Intel Xeon).", "single points in VASP (r²SCAN, r²SCAN+rVV10, PBEsol, RPBE), 2 runs (81 to 84 atoms): 146 to 336 s each on 32 vCPUs (Intel Xeon).", "single points of a free atom or molecule in VASP, in several spin states (r²SCAN, r²SCAN+rVV10, PBEsol, RPBE) (3 atoms): 65 s on 16 vCPUs (AMD EPYC).", "r²SCAN single point in VASP, with Bader's charges by critic2 (84 atoms): 91 s on 32 vCPUs (Intel Xeon).", "single points in VASP (r²SCAN, HSE06), 2 runs (81 to 84 atoms): 829 to 1,599 s each on 32 vCPUs (AMD EPYC).", "single points of a free atom or molecule in VASP, in several spin states (r²SCAN, HSE06) (3 atoms): 60 s on 16 vCPUs (Intel Xeon)."]}